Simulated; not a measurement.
{"formula": "CuZnW2O8", "space_group": "P1", "property": "orbital make-up of the electronic states", "method": {"name": "r²SCAN+U (U = 3 eV on Cu and 3 eV on W), with Löwdin's projections of the states", "program": "our DFT code", "known_error": "In our tests on eleven compounds of Cr to Ni, VASP's U, which acts on other orbitals than our DFT code's, gave the d states 1 to 9 points more of the valence edge, in one made the lowest empty state another band's, and moved the d states' centre up by up to 0.4 eV and the anion's p down by up to 0.6 in the five where those were compared, while another choice of orbitals often changes a share by 10 to 60% of itself."}, "notes": ["Our DFT code projects the states on free atoms' orbitals, made orthogonal by Löwdin's method, and our own script averages over energy, so counts and shares are approximate.", "A shell's centre is the mean energy of the middle 80% of its filled states, over all its element's atoms, and its marks are the means around their 10% and 90% points. Its count includes its share of the bonds, so a formally empty shell has one too.", "What a shell has below the lowest energy that is counted, as in the 2s bands of N, O and F, is left out, so its count can be short.", "In our tests against measurement (in arXiv:1505.05245 and arXiv:2007.11150), r²SCAN put the d states of Zn and Cd 1.6 to 3.2 eV too high.", "Energies are from the valence-band top, and states are counted down to −12 eV, or −17 for Zn 3d. A shell may have gaps between its marks, so its centre is a mean and needn't be a level. Weight in a distant band can pull a mark far out, and the centre too.", "The U lowers the filled states of the shell that it acts on and raises the empty ones, so these figures depend on its size.", "The shares of the highest filled and the lowest empty state are means over any states that are degenerate with them. Those within 0.3 eV can differ, since a flatter band nearby can outweigh that state.", "The rest of the states lies in shells that aren't named, such as most elements' outer s, or in no orbital, as between the atoms. Most metals' empty p shells aren't projected on, so their neighbours' counts and shares take in part of that weight.", "These states are calculated without spin–orbit coupling, which would split W 5d.", "The remaining notes are on the crystal's structure and ground state.", "In our tests on ten oxides and oxychlorides of divalent Cu, the gap in r²SCAN with a U missed measured ones by 0.4 eV on average, and was from 1.0 too narrow to 0.4 too wide.", "r²SCAN+U can choose the wrong magnetic order, or give one to a crystal that really has none."], "caution": "The crystal's structure or ground state is in some doubt; see the notes after the results.", "values": {"filled_shells": {"Cu 3d": {"electrons_per_atom": 9.1, "centre_eV": -3.21, "lower_mark_eV": -5.5, "upper_mark_eV": -1.1}, "Zn 3d": {"electrons_per_atom": 9.9, "centre_eV": -4.23, "lower_mark_eV": -5.6, "upper_mark_eV": -2.2}, "W 5d": {"electrons_per_atom": 3.0, "centre_eV": -4.34, "lower_mark_eV": -6.1, "upper_mark_eV": -1.9}, "O 2p": {"electrons_per_atom": 4.9, "centre_eV": -2.86, "lower_mark_eV": -5.7, "upper_mark_eV": -0.7}}, "shares_within_0.3_eV_of_the_valence_band_top_percent": {"O 2p": 75, "Cu 3d": 17, "Zn 3d": 4, "W 5d": 1, "the rest": 3}, "shares_within_0.3_eV_of_the_conduction_band_bottom_percent": {"Cu 3d": 64, "O 2p": 20, "W 5d": 10, "the rest": 5}, "shares_of_the_highest_filled_state_percent": {"O 2p": 73, "Cu 3d": 20, "Zn 3d": 4, "W 5d": 1, "the rest": 2}, "shares_of_the_lowest_empty_state_percent": {"Cu 3d": 64, "O 2p": 19, "W 5d": 12, "the rest": 5}}, "structure": {"cell": {"a": 4.691, "b": 4.892, "c": 5.8, "alpha": 88.88, "beta": 85.51, "gamma": 88.18}, "sites": [["Cu", "1a", 0, 0, 0], ["Zn", "1a", 0.9915, 0.486, 0.6513], ["W", "1a", 0.4924, 0.5074, 0.1587], ["W", "1a", 0.5102, 0, 0.5165], ["O", "1a", 0.2386, 0.1494, 0.7234], ["O", "1a", 0.2485, 0.6681, 0.9746], ["O", "1a", 0.2879, 0.688, 0.4491], ["O", "1a", 0.2894, 0.2007, 0.2479], ["O", "1a", 0.7209, 0.3126, 0.4417], ["O", "1a", 0.72, 0.8218, 0.2222], ["O", "1a", 0.7499, 0.8319, 0.6974], ["O", "1a", 0.7651, 0.3418, 0.9642]], "relaxed_in": "r²SCAN+U (U = 3 eV on Cu and 3 eV on W)", "starting_structure": "a calculated one from the Materials Project"}, "ground_state": {"method": "r²SCAN+U", "program": "our DFT code", "energy_above_hull_meV_per_atom": 5, "magnetic_order": "antiferromagnetic"}, "notes_on_the_results": {"notes": ["The remaining notes are on the crystal's structure and ground state.", "The electrons with a U may settle in several states, and this is the lowest that a search found in this cell."]}, "run_times": {"this_property": ["Our DFT code, r²SCAN+U single point with density of states (24 atoms, 96 k-points, 768-point k-mesh for the density of states, spin-polarised): 3.5 min on 16 vCPUs (AMD EPYC)."]}}